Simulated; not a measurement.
{"formula": "Nb3AlC", "space_group": "Cmcm", "property": "surface energy and work function", "of": {"face": "(0 1 0)", "termination": "Al, with 2 Nb at 1.34 Å beneath it as cut"}, "method": {"name": "r²SCAN on a slab", "program": "dft", "known_error": "In our r²SCAN tests, work functions were 0.2 eV too low on average and up to 0.7 (37 faces of 16 crystals), and five elements' mean surface energies within 21% of measurement; compounds' are untested."}, "notes": ["The surface stress is rough: in our test on one face of a metal, it went from 0.8 to 1.9 N/m with the mesh and the thickness.", "The cut isn't flat, but goes round some atoms.", "The cut breaks 28.9 Nb–Al (2.71 to 2.82 Å) and 14.4 Nb–Nb (3.15 Å) bonds per nm², for the two new faces together.", "The slab is bare and stoichiometric. A learned potential (PET-OMat) chose its cut and starting positions, from which r²SCAN relaxed it. A reconstruction may have been missed, and no other thickness was tried."], "values": {"surface_energy_J_per_m2": 2.48, "work_function_eV": 4.38, "tensile_surface_stress_averaged_over_directions_N_per_m": 1.5, "outer_atoms_move_out_from_slab_middle_A": {"Al": 0.03}}, "structure": {"cell": {"a": 3.247, "b": 10.867, "c": 8.532}, "sites": [["Nb", "4c", 0, 0.0462, 0.25], ["Nb", "8f", 0, 0.3687, 0.0468], ["Al", "4c", 0, 0.7453, 0.25], ["C", "4a", 0, 0, 0]], "relaxed_in": "r²SCAN", "starting_structure": "a calculated one from the Alexandria database", "slab": {"atoms": 30, "thickness_A": 16.3, "surface_cell": {"a": 3.25, "b": 8.53, "gamma": 90.0}}}, "ground_state": {"method": "r²SCAN", "program": "dft", "energy_above_hull_meV_per_atom": 5, "magnetic_order": "none"}, "run_times": {"this_property": ["The learned potential PET-OMat, first guess at the structure, which DFT may not use (10 atoms): 8 s on 4 vCPUs (AMD EPYC).", "The learned potential PET-OMat, screening and relaxations of candidate slabs, 3 runs (at most 112 atoms): from 60 s (1 face) to 5.6 min (14 faces) on 16 vCPUs, summing to 7.7 min.", "r²SCAN relaxation in a fixed cell (50 atoms, 25 k-points, cell with vacuum, 6 steps): 68 s on 16 vCPUs (AMD EPYC).", "r²SCAN relaxation in a fixed cell (20 atoms, 84 k-points, cell with vacuum, 6 steps): 1.8 min on 4 vCPUs (Intel Xeon 6975P-C).", "r²SCAN single point, 3 runs: from 14 s (10 atoms, 1,360 k-points) to 57 s (20 atoms, 170 k-points, cell with vacuum) on 16 vCPUs (AMD EPYC), summing to 1.9 min.", "r²SCAN single point, 2 runs (10 atoms): 31 s (1,428 k-points) and 48 s (1,512 k-points) on 4 vCPUs.", "r²SCAN relaxation in a fixed cell (30 atoms, 60 k-points, cell with vacuum, 4 steps): 20 s on 16 vCPUs (Intel Xeon).", "r²SCAN single point (30 atoms, 119 k-points, cell with vacuum): 31 s on 16 vCPUs (Intel Xeon).", "Together these used 3.3 vCPU-hours.", "These runs were for 3 cuts of its faces together."]}}